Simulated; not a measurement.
{"material": "amorphous SiO₂/largely crystalline HfO₂ with an oxide layer of 75% Dy and 25% Gd", "family": "dipole layers between amorphous silica and largely crystalline hafnia", "design": {"dopant": "Gd", "codopant": "Dy", "share": 75}, "added_cations_1e14_per_cm2": {"Dy": 5.44, "Gd": 1.81}, "method": "Learned potentials made this structure. NEP89 quenched the two films, and PET-MAD relaxed them, and then, with every mass set to 25 u, melted the middle of the stack at 5000 K, held it at 3200 K for 4.5 ps, cooled it to 1400 K in 9 ps and then to 100 K, and relaxed it. r²SCAN in VASP at 420 eV (PAW, Γ point, dipole correction) then relaxed it for up to 12 steps, towards 0.12 eV/Å. Atoms tagged 0 stayed where the potentials put them, and those tagged 2 moved as one body. A threshold shift is the vacuum step of a blank, which is the same stack with a layer of HfO₂, less this stack's. The learned potential is poor for open 4f shells, so it melted Y in place of Dy, and only the DFT relaxation tells the two apart. There Dy is trivalent, with its 4f electrons held in the core, so their levels are left out of the gap. The learned potential is poor for open 4f shells, so it melted Y in place of Gd, and only the DFT relaxation tells the two apart. There Gd is trivalent, with its 4f electrons held in the core, so their levels are left out of the gap. Our DFT code has no PAW file of Eu, Gd or Yb with 4f in the core, so VASP calculated these cells. The undoped ones are our DFT code's.", "check_against_measurements": "This method missed its check: for six elements, differences between mean shifts were 0.32 V off, where 0.25 was allowed and predicting no change gives 0.44. That supports a large change's direction, and not its size. The other quantities are unchecked. Measured with Dy alone, in other stacks: about −0.25 V from a 1 nm cap, of which an unknown share reached the interface (Van Elshocht et al., Journal of Vacuum Science and Technology B 27, 209, 2009). Measured with Gd alone, in other stacks: about −0.35 V from a cap of unknown dose, though +0.11 V without the gate's silicon overlayer (Caraveo-Frescas et al., Applied Physics Letters, 2012).", "limits": "There is no silicon channel, gate metal or fixed charge, and the layer was put at the interface by hand. The potentials have no explicit long-range electrostatics. PET-MAD's energies favour large dipoles more than r²SCAN's do, so it probably exaggerates differences between layers. The slab's free faces can set its gap. The melt's height is fixed by an assumed volume for each oxide, which the added thickness mostly repeats.", "note": "This is one small glass. Its step scatters from glass to glass by 0.6 to 1.2 V, depending on the layer, so only the mean of many is a prediction. A state's shares are of its weight inside VASP's PAW spheres, and another division would give other shares.", "caution": "Some of these results are doubtful; see the notes after them.", "zero_of_the_shifts": "The blank only adds HfO₂ to HfO₂, which should shift nothing, yet its vacuum step lies 0.26 ± 0.05 V from that of the stack with no layer, for an unknown cause. So the zero of these shifts is unsure by about that much, and those from the blank were mostly more negative than the measured ones.", "threshold_shift_of_all_cells_V": {"mean": -0.451, "standard_error": 0.075, "cells": 128, "mean_from_the_stack_with_no_layer": -0.186}, "r2SCAN": {"vacuum_step_hafnia_less_silica_eV": -1.507, "slab_gap_eV": 3.85, "highest_filled_state_shares": {"O": 0.91, "Si": 0.01, "Hf": 0.01, "Dy": 0.05, "Gd": 0.03}, "lowest_empty_state_shares": {"O": 0.16, "Si": 0.0, "Hf": 0.8, "Dy": 0.03, "Gd": 0.0}, "threshold_shift_V": -0.347, "largest_force_left_eV_per_angstrom": 0.148, "dopants": {"Dy": {"effective_coordination_number": 5.46, "oxygen_bond_angstrom": 2.296, "share_of_its_oxygens_on_Si": 0.48, "share_of_its_oxygens_on_Hf": 0.52}, "Gd": {"effective_coordination_number": 4.85, "oxygen_bond_angstrom": 2.273, "share_of_its_oxygens_on_Si": 0.5, "share_of_its_oxygens_on_Hf": 0.5}}, "Si_O_Si_bridges": 40, "oxygens_on_one_Si": 16, "O_O_bonds": 0}, "structure_from_the_learned_potentials": {"cell_angstrom": [10.5, 10.5, 29.0], "elements": "O O O O O O O O O O Si O O Si O Si O Si Si Si O O Si O Si Si O O O O O O O O O Si Si Si Si O O O O Si Si Si Si O O O O O O Si O Si Si Si O Si Si O O O Si O O O O O O O Hf O O Hf O O O Hf Hf O Hf O Hf Hf Hf Hf O Hf O O Hf O O O Hf Hf Hf O O O O O O O O O O O O Hf Hf O Hf Hf O O O Hf O O Hf O O O O O Hf O O O O O O Hf O O Hf O O O O Hf O O O Dy O O Dy O O Gd Gd O Dy O O O Dy O Dy Dy", "tags": "00000010100110011001011100111000000101111111001101010010101110101011111111121122221111221121212211222221111222121122121111112121212212212211222211111111111111111111", "positions_angstrom": [[5.554, 1.892, 6.115], [6.562, 4.452, 5.607], [10.26, 9.547, 7.553], [0.335, 1.472, 8.672], [4.855, 10.169, 7.48], [3.696, 0.195, 5.139], [7.414, 2.192, 12.095], [0.95, 10.071, 5.226], [8.998, 5.745, 15.581], [6.982, 8.707, 7.581], [5.445, 3.518, 6.41], [3.472, 3.095, 14.003], [4.164, 1.025, 11.503], [2.313, 3.588, 6.043], [0.058, 5.784, 7.818], [3.416, 7.513, 9.55], [7.726, 4.842, 12.241], [0.138, 5.9, 6.204], [1.889, 1.726, 8.275], [1.266, 0.083, 13.95], [4.656, 7.613, 8.385], [1.929, 7.209, 8.969], [2.786, 6.466, 16.15], [7.827, 3.784, 9.769], [2.177, 0.62, 5.599], [10.296, 10.442, 8.881], [4.393, 3.548, 10.714], [2.709, 9.854, 13.929], [5.355, 9.416, 12.374], [8.821, 9.131, 5.522], [3.919, 3.954, 5.952], [5.776, 3.847, 8.0], [0.394, 7.495, 5.854], [2.238, 0.575, 7.208], [6.264, 9.827, 5.339], [4.647, 9.899, 11.034], [7.304, 8.705, 5.967], [3.321, 2.315, 10.806], [0.551, 6.347, 9.274], [1.298, 6.163, 15.589], [8.878, 10.069, 9.642], [6.037, 5.558, 9.884], [0.651, 9.647, 10.055], [0.666, 3.995, 11.549], [7.601, 5.665, 6.05], [6.919, 4.729, 8.804], [9.742, 8.849, 10.508], [0.538, 0.983, 12.841], [7.612, 5.646, 7.672], [0.75, 5.131, 10.342], [9.173, 5.46, 5.603], [9.177, 8.915, 11.978], [2.057, 3.175, 7.591], [10.387, 9.056, 6.01], [1.961, 3.54, 16.393], [5.102, 0.3, 5.996], [4.788, 5.132, 10.819], [5.566, 8.991, 8.346], [0.635, 4.578, 13.038], [3.385, 3.638, 15.504], [8.129, 3.48, 11.374], [7.103, 7.134, 5.513], [3.638, 6.19, 10.466], [1.957, 2.213, 5.177], [6.496, 5.232, 13.256], [1.336, 4.87, 5.693], [3.463, 8.866, 10.492], [5.142, 5.38, 12.373], [1.937, 2.967, 11.322], [9.902, 7.348, 9.882], [2.994, 1.599, 9.408], [5.72, 9.727, 9.8], [6.831, 10.301, 16.296], [3.337, 9.204, 18.249], [8.707, 6.881, 20.146], [1.497, 7.221, 22.328], [6.768, 6.781, 17.862], [7.092, 9.14, 18.982], [8.496, 5.856, 23.804], [10.247, 4.556, 23.433], [4.999, 1.972, 22.331], [4.999, 5.853, 23.8], [10.324, 5.69, 19.737], [8.493, 1.553, 20.097], [1.64, 3.002, 18.463], [8.455, 7.817, 18.334], [6.745, 9.805, 23.43], [6.749, 4.56, 23.431], [5.021, 9.719, 20.067], [6.678, 0.467, 19.692], [6.745, 8.332, 22.038], [1.526, 4.476, 19.866], [1.496, 1.97, 22.333], [1.492, 6.989, 20.159], [1.495, 8.661, 23.854], [8.494, 0.603, 23.808], [5.27, 8.262, 18.543], [10.371, 0.506, 19.792], [10.244, 9.807, 23.431], [3.248, 3.082, 22.047], [10.247, 3.082, 22.045], [8.494, 8.662, 23.85], [5.0, 3.412, 23.858], [6.834, 3.583, 17.766], [10.327, 6.898, 18.043], [4.729, 6.947, 19.988], [3.349, 7.823, 15.522], [4.993, 0.603, 23.803], [10.247, 8.332, 22.041], [3.246, 8.334, 22.041], [4.582, 2.761, 16.187], [8.496, 7.22, 22.326], [3.162, 5.716, 19.698], [8.113, 0.789, 17.635], [4.996, 7.221, 22.327], [3.248, 4.556, 23.433], [1.547, 1.798, 20.208], [1.497, 5.852, 23.802], [0.136, 1.583, 18.087], [5.014, 2.672, 18.109], [8.528, 8.816, 16.472], [5.228, 0.23, 14.999], [1.337, 8.368, 18.514], [1.035, 9.109, 16.717], [8.497, 3.413, 23.858], [9.878, 9.318, 18.909], [10.244, 5.804, 21.846], [1.411, 0.957, 15.376], [8.497, 1.97, 22.333], [5.082, 1.832, 20.105], [1.496, 3.41, 23.861], [3.239, 0.554, 21.847], [3.692, 4.058, 18.699], [3.247, 5.805, 21.847], [10.242, 0.554, 21.848], [3.324, 0.266, 19.742], [4.996, 8.661, 23.854], [6.744, 0.555, 21.847], [8.674, 2.726, 17.848], [1.567, 9.787, 19.963], [1.494, 0.602, 23.805], [6.748, 5.805, 21.844], [6.749, 3.083, 22.044], [3.245, 9.808, 23.432], [9.943, 4.082, 18.6], [3.809, 5.236, 15.753], [6.38, 4.012, 14.344], [3.13, 10.245, 16.154], [9.32, 2.748, 16.035], [3.079, 1.502, 18.115], [5.391, 2.037, 13.694], [6.48, 6.59, 14.19], [9.735, 3.182, 11.379], [10.183, 7.67, 15.432], [0.126, 4.281, 15.072], [5.669, 0.734, 17.848], [9.931, 0.338, 16.203], [7.984, 0.44, 14.764], [2.727, 6.639, 17.825], [10.464, 9.57, 14.336], [4.971, 8.423, 14.19], [5.588, 8.721, 16.527], [6.958, 5.404, 16.115], [8.96, 0.428, 12.738]]}, "structure_after_r2SCAN": {"cell_angstrom": [10.5, 10.5, 29.0], "elements": "O O O O O O O O O O Si O O Si O Si O Si Si Si O O Si O Si Si O O O O O O O O O Si Si Si Si O O O O Si Si Si Si O O O O O O Si O Si Si Si O Si Si O O O Si O O O O O O O Hf O O Hf O O O Hf Hf O Hf O Hf Hf Hf Hf O Hf O O Hf O O O Hf Hf Hf O O O O O O O O O O O O Hf Hf O Hf Hf O O O Hf O O Hf O O O O O Hf O O O O O O Hf O O Hf O O O O Hf O O O Dy O O Dy O O Gd Gd O Dy O O O Dy O Dy Dy", "tags": "00000010100110011001011100111000000101111111001101010010101110101011111111121122221111221121212211222221111222121122121111112121212212212211222211111111111111111111", "positions_angstrom": [[5.554, 1.892, 6.115], [6.562, 4.452, 5.607], [10.26, 9.547, 7.553], [0.335, 1.472, 8.672], [4.855, 10.169, 7.48], [3.696, 0.195, 5.139], [7.676, 2.033, 11.92], [0.95, 10.071, 5.226], [9.721, 5.582, 15.461], [6.982, 8.707, 7.581], [5.445, 3.518, 6.41], [3.989, 2.911, 13.791], [4.348, 1.019, 11.412], [2.313, 3.588, 6.043], [0.058, 5.784, 7.818], [3.488, 7.483, 9.608], [7.974, 4.714, 11.985], [0.138, 5.9, 6.204], [1.889, 1.726, 8.275], [1.834, 0.186, 13.773], [4.656, 7.613, 8.385], [1.998, 7.19, 9.025], [3.548, 6.311, 15.816], [7.893, 3.688, 9.618], [2.177, 0.62, 5.599], [10.296, 10.442, 8.881], [4.596, 3.54, 10.72], [3.284, 10.009, 13.639], [5.684, 9.493, 12.308], [8.821, 9.131, 5.522], [3.919, 3.954, 5.952], [5.776, 3.847, 8.0], [0.394, 7.495, 5.854], [2.238, 0.575, 7.208], [6.264, 9.827, 5.339], [4.784, 9.881, 11.05], [7.304, 8.705, 5.967], [3.494, 2.322, 10.758], [0.602, 6.344, 9.249], [2.059, 6.01, 15.269], [8.915, 10.041, 9.694], [6.142, 5.587, 9.913], [0.703, 9.666, 10.042], [0.81, 3.965, 11.433], [7.601, 5.665, 6.05], [6.919, 4.729, 8.804], [9.82, 8.826, 10.518], [1.021, 1.193, 12.815], [7.612, 5.646, 7.672], [0.812, 5.1, 10.256], [9.173, 5.46, 5.603], [9.388, 8.919, 12.035], [2.057, 3.175, 7.591], [10.387, 9.056, 6.01], [2.72, 3.41, 16.241], [5.102, 0.3, 5.996], [4.924, 5.133, 10.88], [5.566, 8.991, 8.346], [0.758, 4.58, 12.902], [4.093, 3.473, 15.284], [8.329, 3.337, 11.166], [7.103, 7.134, 5.513], [3.741, 6.162, 10.538], [1.957, 2.213, 5.177], [6.858, 5.046, 13.118], [1.336, 4.87, 5.693], [3.591, 8.814, 10.586], [5.425, 5.406, 12.401], [2.146, 3.052, 11.251], [9.965, 7.337, 9.887], [3.036, 1.611, 9.385], [5.785, 9.722, 9.769], [7.536, 10.096, 16.067], [4.163, 8.971, 17.922], [9.56, 6.691, 19.826], [2.364, 6.966, 21.99], [7.581, 6.52, 17.585], [7.918, 8.877, 18.648], [9.364, 5.601, 23.466], [11.114, 4.301, 23.095], [5.866, 1.717, 21.993], [5.866, 5.598, 23.462], [11.163, 5.497, 19.418], [9.342, 1.323, 19.815], [2.432, 2.763, 18.208], [9.275, 7.561, 17.976], [7.612, 9.55, 23.092], [7.617, 4.305, 23.093], [5.868, 9.453, 19.747], [7.518, 0.204, 19.36], [7.612, 8.077, 21.7], [2.343, 4.273, 19.536], [2.363, 1.715, 21.994], [2.352, 6.781, 19.831], [2.363, 8.406, 23.515], [9.362, 0.348, 23.469], [6.091, 8.003, 18.24], [11.222, 0.253, 19.49], [11.112, 9.552, 23.093], [4.115, 2.827, 21.708], [11.114, 2.827, 21.707], [9.361, 8.407, 23.512], [5.867, 3.158, 23.519], [7.565, 3.324, 17.552], [11.171, 6.685, 17.751], [5.562, 6.693, 19.666], [4.098, 7.674, 15.148], [5.86, 0.348, 23.465], [11.114, 8.077, 21.703], [4.114, 8.078, 21.703], [5.268, 2.534, 15.918], [9.363, 6.965, 21.988], [3.987, 5.492, 19.369], [8.788, 0.576, 17.472], [5.863, 6.966, 21.988], [4.115, 4.301, 23.095], [2.383, 1.548, 19.912], [2.365, 5.597, 23.463], [0.882, 1.407, 17.85], [5.775, 2.411, 17.821], [9.318, 8.611, 16.168], [5.902, -0.021, 14.832], [2.16, 8.141, 18.165], [1.827, 8.87, 16.363], [9.365, 3.158, 23.519], [10.693, 9.132, 18.51], [11.111, 5.549, 21.507], [2.009, 0.893, 15.283], [9.364, 1.715, 21.995], [5.91, 1.558, 19.798], [2.363, 3.155, 23.522], [4.106, 0.3, 21.508], [4.523, 3.818, 18.444], [4.114, 5.55, 21.508], [11.11, 0.299, 21.51], [4.178, -0.002, 19.409], [5.864, 8.406, 23.516], [7.611, 0.3, 21.508], [9.412, 2.51, 17.714], [2.397, 9.555, 19.607], [2.361, 0.347, 23.467], [7.616, 5.55, 21.505], [7.617, 2.828, 21.706], [4.112, 9.553, 23.093], [10.681, 3.908, 18.341], [4.56, 5.059, 15.472], [6.824, 3.776, 14.124], [3.779, 10.102, 15.834], [9.929, 2.558, 15.878], [3.848, 1.268, 17.826], [5.83, 1.717, 13.419], [7.142, 6.354, 14.057], [9.943, 3.039, 11.212], [10.913, 7.503, 14.949], [0.802, 4.052, 14.962], [6.378, 0.464, 17.58], [10.616, 0.076, 16.08], [8.652, 0.338, 14.61], [3.552, 6.452, 17.493], [11.122, 9.561, 14.067], [5.819, 8.195, 14.006], [6.44, 8.424, 16.235], [7.72, 5.094, 15.905], [9.479, 0.519, 12.614]]}, "notes_on_the_results": {"known_limit": "Where our DFT code holds a lanthanide's 4f shell in the core, it uses pslibrary's PAW files with an added f projector. That projector was set by agreement with VASP, so a repeat in VASP isn't wholly independent. "}, "run_times": ["melt and quench of 2 cells with the learned potential PET-MAD, 64 runs (164 atoms): 3,601 to 6,739 s each on 4 vCPUs (AMD EPYC).", "r²SCAN relaxation in VASP, 128 runs (164 atoms): 1,107 to 6,938 s each on 16 vCPUs (AMD EPYC, Intel Xeon).", "HSE06 single point in VASP, 4 runs (164 atoms): 1,391 to 2,169 s each on 16 vCPUs (AMD EPYC, Intel Xeon)."]}